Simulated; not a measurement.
{"formula": "Ba6AgIn", "space_group": "I4/mmm", "property": "magnetic moments under pressure", "method": {"name": "r²SCAN, from cells of slightly less and more volume with the shape and atoms relaxed, at 0 K", "program": "dft", "known_error": "In our tests of r²SCAN on three strongly magnetic metals, the net moment's fall with pressure was within 12% of the measured one in two of them, but three times too small in YFe₂, and in 29 crystals whose d ln m/d ln V was 1 or more, another meta-GGA found no magnetic order in half, and typically differed by a factor of two in the rest."}, "notes": ["The remaining notes are on the crystal's structure and ground state.", "r²SCAN can give a metal moments that are too large, or that the real one lacks, and can choose the wrong order."], "values": {"log_moment_slope_with_log_volume": 0.44, "hydrostatic_bulk_modulus_GPa": 13.1}, "structure": {"cell": {"a": 6.004, "c": 22.987}, "sites": [["Ba", "4e", 0, 0, 0.254], ["Ba", "8g", 0, 0.5, 0.0855], ["Ag", "2a", 0, 0, 0], ["In", "2b", 0, 0, 0.5]], "relaxed_in": "r²SCAN", "starting_structure": "a calculated one from the Alexandria database"}, "ground_state": {"method": "r²SCAN", "program": "dft", "energy_above_hull_meV_per_atom": 20, "magnetic_order": "antiferromagnetic"}, "notes_on_the_results": {"notes": ["With 2% less and more volume (steps of 0.02 in ln V), and the shape and atoms relaxed, in the same magnetic order, the pressure changes by +0.27 and −0.25 GPa, which is a bulk modulus of 13.1 GPa. Each 1% of volume changes a by 0.32% and c by 0.35%.", "The integral of the spin density's size, which is 0.36 μB per atom, changes by −0.98% when squeezed and by +0.80% when stretched, so d ln m/d ln V is 0.44."]}, "run_times": {"this_property": ["r²SCAN relaxation in a fixed cell, 5 runs (16 atoms, 128 k-points, spin-polarised): from 39 s (2 steps) to 2.4 min (3 steps) on 16 vCPUs, summing to 7.4 min."]}}